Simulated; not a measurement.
{"formula": "CrB", "space_group": "I4_1/amd", "property": "dilute substitutional solute", "of": {"solute": "C", "on_the_site_of": "B"}, "method": {"name": "r²SCAN supercell, relaxed in a fixed cell and corrected for its strain", "program": "dft", "known_error": "In pure non-magnetic metals, plain r²SCAN missed 22 measured heats of solution by 0.13 eV on average and up to 0.5, 32 changes of volume by 0.6 Å³ and up to 3.8, with transition metals' the worst, and 18 bindings with a vacancy by 0.07 eV and up to 0.2, and all three heats at saturation were 0.3 to 0.7 eV too high; no compound was checked; no magnet was checked in this functional."}, "notes": ["One atom of C took the place of one of B in an antiferromagnetic supercell of 96 atoms that repeats every 9.2 Å, and the atoms were relaxed in the fixed cell."], "caution": "The crystal's structure or ground state is in some doubt; see the notes after the results.", "values": {"heat_of_solution_from_its_element_eV": null, "heat_of_solution_at_saturation_eV": null, "change_of_volume_Å3_per_solute_atom": null}, "structure": {"origin_choice": 2, "cell": {"a": 2.907, "c": 15.594}, "sites": [["Cr", "8e", 0, 0.25, 0.0724], ["B", "8e", 0, 0.25, 0.2174]], "relaxed_in": "r²SCAN", "starting_structure": "a calculated one from the Materials Project"}, "ground_state": {"method": "r²SCAN", "program": "dft", "energy_above_hull_meV_per_atom": 0, "magnetic_order": "antiferromagnetic", "kind_of_order_is_decided_in_this_method": false}, "notes_on_the_results": {"notes": ["With the C on B, a check fails. It seems to shift the Fermi level of so small a supercell, which can make its energy far too high. It changes the moments of atoms over 5.1 Å away by up to 0.5 μB, so the supercell has left the crystal's magnetic state. So the numbers below are only as calculated, and none counts as a value.", "Its heat of solution on B is 0.84 eV, counted from graphite (space group P6_3/mmc). That is for the growth of the host that favours the solute most, with a chemical potential, counted from the element at 0 K, of −0.85 eV for B, in equilibrium with elemental Cr. None of the compounds of C that were calculated would form first in that growth, so the heat at saturation is the same. The higher the heat at saturation, the less dissolves there. The other elements' sites weren't calculated, and may be cheaper.", "Relaxing moves the nearest atoms: 2 B by 0.02 Å inwards. The C ends 0.04 Å off the site, and as nearest neighbours has 2 B at 1.74 Å. By the cell's stress and the host's bulk modulus, each atom of C would hardly change the crystal's volume, by 0.0 Å³. The C has next to no moment.", "No site between the atoms was calculated. The cell was relaxed again after the C had been pushed 0.3 Å off its place, so that no symmetry could hold it. That gained no more than 0.02 eV. A lower form may still have been missed. Zero-point motion and the entropy of vibrations are left out.", "The remaining notes are on the crystal's structure and ground state.", "The magnetic order is undecided, since the lowest states are too close to rank with confidence. DFT often gives a metal weak moments that the real one lacks, so this one's may not be real."]}, "run_times": {"this_property": ["Choice of a supercell: 3 s on 16 vCPUs (AMD EPYC).", "r²SCAN single point, 3 runs (16 atoms, 1,260 k-points, spin-polarised): 2.1 to 2.7 min each on 16 vCPUs (AMD EPYC), summing to 7.2 min.", "r²SCAN single point (96 atoms, 210 k-points, spin-polarised): 17 min on 32 vCPUs (AMD EPYC).", "r²SCAN relaxation in a fixed cell, 3 runs (96 atoms, 3×3×3 k-mesh, spin-polarised): from 12 min (5 steps) to 16 min (7 steps) on 16 vCPUs (AMD EPYC), summing to 40 min.", "Together these used 22 vCPU-hours.", "Its runs, timed or not, include those on the perfect crystal, but not any shared ones behind its elements' energies and its competing phases."]}}